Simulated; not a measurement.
{"formula": "KZn(BH4)Cl2", "space_group": "P2_1/m", "property": "relaxed structure and formation energy", "method": {"name": "r²SCAN", "program": "dft", "known_error": "On compounds other than oxides and halides in our tests, it missed measured formation enthalpies by 0.06 eV per atom and volumes by 1.6% on average. Its competing phases and elements may have used any of our builds. Put on one zero, their energies agreed within 0.13 meV per atom in nine of ten, but about one magnetic run in fifty ended in another state."}, "notes": ["The hull is built from a list of measured and predicted phases of these elements, in the same method. Most of those were relaxed by a learned potential and then loosely by DFT, which in a few left the potential's cell as it was.", "The formation energy leaves out zero-point energy, which matters with so much hydrogen.", "A label such as H1 counts that element's sites, in the structure's order.", "The formation energy is relative to bcc K, hcp Zn, α-rhombohedral B, H₂ molecules and Cl₂ molecules.", "Our list of phases has no other structure of this formula, so none was compared.", "The gap in r²SCAN is typically 20 to 30% too narrow, by our tests."], "caution": "Some of these results are doubtful; see the notes after them.", "values": {"formation_energy_eV_per_atom": -0.773, "energy_above_hull_meV_per_atom": 25, "cohesive_energy_eV_per_atom": 3.05, "band_gap_eV": 5.69, "gap_is_direct": false, "least_direct_gap_eV": 5.71, "density_g_per_cm3": 2.03, "volume_Å3_per_atom": 17.3, "magnetic_order": "none", "dimensions_of_bonding": 3, "is_polar": false, "nearest_neighbours_Å": {"B–H": 1.2, "Zn–H": 1.82, "Zn–Cl": 2.22, "K–H": 2.73}, "neighbours": {"K": "4 H (1 at 2.73, 1 at 2.75 and 2 at 3.19 Å) and 5 Cl at 3.15 to 3.46 Å", "Zn": "2 H at 1.82 Å (70° apart) and 4 Cl (1 at 2.22, 1 at 2.24 and 2 at 3.08 Å, the nearest two 114° apart)", "B": "4 H (2 at 1.20 and 2 at 1.25 Å)", "H1 and H2": "1 B at 1.20 Å and 1 K at 2.73 to 2.75 Å", "H3": "1 B at 1.25 Å, 1 Zn at 1.82 Å and 1 K at 3.19 Å", "Cl1": "1 Zn at 2.22 Å and 3 K (1 at 3.15 and 2 at 3.22 Å)", "Cl2": "3 Zn (1 at 2.24 and 2 at 3.08 Å) and 2 K at 3.34 and 3.46 Å"}, "shortest_distances_of_other_pairs_Å": {"Zn–B": 2.18, "K–B": 3.16, "K–Zn": 3.94}, "lowest_mixture_of_other_formulas": [{"formula": "H2", "share_of_atoms": 0.333}, {"formula": "K2ZnCl4", "space_group": "Pna2_1", "share_of_atoms": 0.324, "formation_energy_eV_per_atom": -1.921}, {"formula": "K2B12H12", "space_group": "Fm-3", "share_of_atoms": 0.241, "formation_energy_eV_per_atom": -0.409, "structure_is_from": "the Materials Project"}, {"formula": "ZnCl2", "space_group": "I-42d", "share_of_atoms": 0.056, "formation_energy_eV_per_atom": -1.381, "structure_is_from": "the Materials Project"}, {"formula": "Zn", "share_of_atoms": 0.046}], "energy_above_that_mixture_meV_per_atom": 25}, "structure": {"cell": {"a": 6.414, "b": 6.007, "c": 8.331, "beta": 103.99}, "sites": [["K", "2e", 0.0031, 0.25, 0.2756], ["Zn", "2e", 0.4917, 0.25, 0.6681], ["B", "2e", 0.7196, 0.25, 0.9087], ["H", "2e", 0.6386, 0.25, 0.0247], ["H", "2e", 0.9125, 0.25, 0.9356], ["H", "4f", 0.3414, 0.5761, 0.1722], ["Cl", "2e", 0.1441, 0.25, 0.6645], ["Cl", "2e", 0.5571, 0.25, 0.4162]], "relaxed_in": "r²SCAN", "before_relaxation": {"source": "a calculated one from the Materials Project", "space_group": "P2_1/m", "cell": {"a": 6.88, "b": 6.185, "c": 8.046, "beta": 101.36}, "sites": [["K", "2e", 0.0085, 0.25, 0.2538], ["Zn", "2e", 0.4732, 0.25, 0.6619], ["B", "2e", 0.6963, 0.25, 0.8983], ["H", "2e", 0.6407, 0.25, 0.0325], ["H", "2e", 0.8713, 0.25, 0.8977], ["H", "4f", 0.3689, 0.5794, 0.1773], ["Cl", "2e", 0.1478, 0.25, 0.6642], ["Cl", "2e", 0.5379, 0.25, 0.3985]]}}, "notes_on_the_results": {"notes": ["DFT reaches this structure both by itself and after a learned potential has taken the relaxation's first steps. Its relaxation looked for no distortion of lower symmetry, except any that an order of spins or orbitals brings. A separate calculation of its harmonic phonons, in the same method, gave an imaginary mode. That may mean that the crystal would distort at 0 K. These values are for the structure as given.", "Through its 2 H and 4 Cl, Zn shares edges with 2 Zn and 1 B, and corners with 2 Zn (Zn–Cl–Zn 154°). Through its 4 H, B shares an edge with 1 Zn. That count leaves out K.", "No moments survive from a start with parallel spins.", "The band gap is indirect, from the zone-boundary point k = (0.5, 0, 0) to Γ. The least direct gap lies at Γ. Here k is in the reciprocal axes of the conventional cell."]}, "run_times": {"relaxation_and_ground_state": ["r²SCAN single point, 2 runs (18 atoms, 36 k-points, spin-polarised): 21 to 24 s each on 4 vCPUs (AMD EPYC).", "r²SCAN single point (18 atoms, 120 k-points): 7 s on 16 vCPUs (AMD EPYC).", "r²SCAN relaxation, 3 runs (18 atoms): from 6 s (24 k-points, 2 steps) to 10 s (36 k-points, 6 steps) on 16 vCPUs (AMD EPYC), summing to 23 s.", "r²SCAN single point with band energies (18 atoms, 36 k-points, bands at 76 k-points): 10 s on 16 vCPUs (AMD EPYC).", "r²SCAN single point with band energies (18 atoms, 36 k-points, bands at 21 k-points): 17 s on 4 vCPUs (AMD EPYC).", "Together these used 15 vCPU-minutes."]}}